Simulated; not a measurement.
{"formula": "C18H13NO", "space_group": "C2/c", "property": "orbital make-up of the electronic states", "method": {"name": "r²SCAN+rVV10, with Löwdin's projections of the states", "program": "our DFT code", "known_error": "In our tests on 61 crystals, our DFT code and VASP agreed within 0.05 eV on a centre and 1 point on a share nine times in ten, but another choice of orbitals often changes a share by 10 to 60% of itself, and typically moves a centre by 0.1 eV, or by 0.3 for an early metal's d and 0.7 for a metal's p."}, "notes": ["Our DFT code projects the states on free atoms' orbitals, made orthogonal by Löwdin's method, and our own script averages over energy, so counts and shares are approximate.", "A shell's centre is the mean energy of the middle 80% of its filled states, over all its element's atoms, and its marks are the means around their 10% and 90% points. Its count includes its share of the bonds, so a formally empty shell has one too.", "Energies are from the valence-band top, and states are counted down to −12 eV. A shell may have gaps between its marks, so its centre is a mean and needn't be a level. Weight in a distant band can pull a mark far out, and the centre too.", "The shares of the highest filled and the lowest empty state are means over any states that are degenerate with them. Those within 0.3 eV can differ, since a flatter band nearby can outweigh that state.", "The rest of the states lies in shells that aren't named, such as most elements' outer s, or in no orbital, as between the atoms.", "The remaining notes are on the crystal's structure and ground state.", "In a crystal of molecules, the gap in r²SCAN+rVV10 was typically 35 to 45% narrower than by G₀W₀ in our tests."], "caution": "Some of these results are doubtful; see the notes after them.", "values": {"filled_shells": {"C 2p": {"electrons_per_atom": 2.7, "centre_eV": -5.66, "lower_mark_eV": -10.0, "upper_mark_eV": -2.1}, "H 1s": {"electrons_per_atom": 0.7, "centre_eV": -6.74, "lower_mark_eV": -10.5, "upper_mark_eV": -4.4}, "O 2p": {"electrons_per_atom": 4.0, "centre_eV": -5.98, "lower_mark_eV": -9.3, "upper_mark_eV": -2.1}, "N 2p": {"electrons_per_atom": 3.1, "centre_eV": -6.02, "lower_mark_eV": -10.3, "upper_mark_eV": -0.2}}, "shares_within_0.3_eV_of_the_valence_band_top_percent": {"C 2p": 61, "N 2p": 24, "O 2p": 13, "the rest": 2}, "shares_within_0.3_eV_of_the_conduction_band_bottom_percent": {"C 2p": 90, "H 1s": 1, "the rest": 9}, "shares_of_the_highest_filled_state_percent": {"C 2p": 56, "N 2p": 24, "O 2p": 18, "the rest": 2}, "shares_of_the_lowest_empty_state_percent": {"C 2p": 90, "H 1s": 1, "the rest": 9}}, "structure": {"cell": {"a": 14.212, "b": 10.575, "c": 10.217, "beta": 127.08}, "sites": [["C", "4e", 0, 0.0812, 0.25], ["C", "4e", 0, 0.8183, 0.25], ["C", "8f", 0.067, 0.4841, 0.218], ["C", "8f", 0.0683, 0.3833, 0.717], ["C", "8f", 0.0673, 0.0152, 0.3976], ["C", "8f", 0.068, 0.1163, 0.898], ["C", "8f", 0.1321, 0.4148, 0.1839], ["C", "8f", 0.1371, 0.3233, 0.6801], ["C", "8f", 0.1997, 0.4757, 0.1455], ["C", "8f", 0.2017, 0.6067, 0.1437], ["H", "4e", 0, 0.1838, 0.25], ["H", "8f", 0.1207, 0.0652, 0.5135], ["H", "8f", 0.1214, 0.1679, 1.0126], ["H", "8f", 0.1269, 0.3126, 0.1846], ["H", "8f", 0.1382, 0.2211, 0.6776], ["H", "8f", 0.2487, 0.4212, 0.1151], ["H", "8f", 0.2524, 0.3447, 0.6116], ["O", "4e", 0, 0.4174, 0.25], ["N", "4e", 0, 0.6832, 0.25]], "relaxed_in": "r²SCAN+rVV10", "starting_structure": "a measured one from the Crystallography Open Database"}, "ground_state": {"method": "r²SCAN+rVV10", "program": "our DFT code", "energy_above_hull_meV_per_atom": 206, "magnetic_order": "none"}, "notes_on_the_results": {"notes": ["What a shell has below the lowest energy that is counted, as in the 2s bands of N, O and F, is left out, so its count can be short. That limit may run through a band here, so the marks and centres of H 1s and N 2p may depend on it.", "The remaining notes are on the crystal's structure and ground state.", "Its volume ends 6% smaller than in the measured structure from which it began. The calculation leaves out thermal and zero-point expansion."]}, "run_times": {"this_property": ["Our DFT code, r²SCAN+rVV10 single point with density of states (66 atoms, 4×4×4 k-mesh, 8×8×8 k-mesh for the density of states): 4.1 min on 16 vCPUs (Intel Xeon)."]}}